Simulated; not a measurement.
{"defect": "a vacancy of O", "passivant": "F", "place": "0.3 Å into the amorphous Al₂O₃ from interface 1, the upper (110) face of In₀.₅Ga₀.₅As under Al₂O₃", "stack": "Al₂O₃ on In₀.₅Ga₀.₅As(110)", "series": ["the passivants of one O vacancy (at O114, a vacancy of O) in a stack of Al₂O₃ on In₀.₅Ga₀.₅As(110), by the passivant"], "model": "The clean cell has 262 atoms and is 11.8 × 12.5 Å in the plane. It repeats 18 Å of In₀.₅Ga₀.₅As and 12 Å of amorphous Al₂O₃, with no vacuum. The cell is a periodic stack of 18 Å of In₀.₅Ga₀.₅As(110), at its own r²SCAN lattice in the plane, and 12 Å of amorphous Al₂O₃, of about 3.2 g/cm³. The alloy is ordered, with In and Ga in alternate (110) planes, and Ga in the outer ones. The channel's two faces have 8 Ga–O, 4 As–Al, 2 Ga–H and 2 As–H bonds. The film has just enough oxygen to close every shell. The learned potentials NEP89 and PET-MAD melted the film and cooled it over about 110 ps, with restraints that kept the faces' chosen bonds, the layers and a small dipole, and kept it from crystallising. It was chosen from several such quenches for a clean gap and a weak field in the channel, in r²SCAN. r²SCAN made and undid 12 defects in it, to let it settle, and relaxed its atoms and its period. A real interface has many local structures, and this is only one model. Its faces' As was allowed to bond to the film's metal but not to O, which sets a large dipole. Six As and two Ga atoms there are threefold. In HSE06 the film's bands, and probably its defects' levels with them, lie 1.5 eV lower against the channel than on a cation-terminated (001) face, and the barrier for electrons is 1.2 eV in place of 2.8. Measured barriers are nearer the latter.", "method": "Plane-wave PAW DFT in our DFT code, with waves that fade out about a cutoff of 510 eV and end at 561, the one k-point (¼, ¼, ¼) and 0.01 eV of Gaussian smearing. The meta-GGA r²SCAN and the screened hybrid HSE06 each relaxed all the atoms, at a fixed lattice. The learned potential PET-MAD, which knows no charge, relaxed 46 starts of the bare defect and 46 with the passivant, and proposed their forms. Rough neutral single points, and then the relaxed states' orbitals, suggested which charges could be stable with the Fermi level between about -1.6 and 1.4 eV on HSE06's scale below. No charge past ±4 was tried, nor past ±2 in a cell that differs from the clean one only by an O atom or an added H. r²SCAN relaxed the likeliest forms, and any that were built by rule, with the charge +2, +1 or 0 when bare and +1, 0 or −1 with the passivant. In each charge that the bare defect or the passivated one held, it also relaxed any new form among the lowest two that another learned potential found from those forms and 32 or more distortions. For the bare and the passivated defect that search had two rounds, whose starts and forms are counted together, repeats included. The second had more and other distortions, and handed up to twice as many forms to r²SCAN. HSE06 relaxed the lowest of them, and further starts. Each charge's lowest state was then solved again with a free spin and a search for lower electronic states. A charge counts only if it stays at the defect, and its periodic images are removed by this study's own solution of Komsa and Pasquarello's model for layered dielectrics. The single points are only of the charges that HSE06 holds. So small a cell can't show a shallow level. A layer's band edges are calculated apart, in the same functional on a k-mesh, and lined up by the potential at its inner atoms. They are the bulk material's, and lack a thin layer's confinement, though a monolayer's are those of the lone sheet. A crystal's have r²SCAN's shift from spin–orbit coupling, which nothing else has, and a glass's lie in the tails of its bands. No energy has vibrations or temperature.", "known_errors": "Against 10 measured activation energies of H₂'s reaction with dangling bonds and of the H's loss, with zero-point terms, HSE06 was 0.35 eV off on average (16% of their size). That missed our marks, but beat predicting no change between like cases. The others' mean misses were: HISS 0.36 eV (17%), r²SCAN 0.39 eV (18%). At the Si and Ge of a channel, its barriers counted from H₂ in the gas were on average 0.33 eV too low (21%), and its energies to free an H atom 0.48 eV too high (18%). Some of the measured barriers count from H₂ dissolved in the oxide, which could move that first error by 0.1 eV (6%) either way. Those are all in Si, SiGe, SiC or SiO₂, and no other material's, passivant's or step's energy was checked. r²SCAN's anharmonic X–H stretches were on average 2.6% from 12 measured ones, some of them on free surfaces. That failed our check, as it did no better between like cases than predicting no change. Against 10 measured levels of dangling bonds at Si and SiC under SiO₂, HSE06 was 0.58 eV off on average (28% of the gap). That failed our check, as it did no better between like cases than predicting no change. On Si its +1/0 levels were on average 0.31 eV too low (28%), and its 0/−1 levels 0.13 eV too high (12%). On SiC those of a C adatom over a second-layer C, which may not be the measured centre, were 2.01 eV too high (62%). Against 46 measured levels of main-group defects in bulk crystals, placed in the middle of such stacks' channels, HSE06 gave a value for 43, and was 0.13 eV off on average (7% of the gap). That missed our marks, but beat predicting no change between like cases. Against 24 measured levels of transition metals placed likewise, HSE06 was 0.18 eV off on average (13% of the gap). That passed our check. Against 9 measured levels in insulators, which are less surely assigned, HSE06 gave a value for 7, and was 0.54 eV off on average (8% of the insulator's calculated gap), mostly too low. That missed our marks, but beat predicting no change between like cases. Against 36 measured valence offsets at insulators, HSE06 was 0.73 eV off on average (36% of their size), mostly too low. That missed our marks, but beat predicting no change between like cases. HSE06's isotropic hyperfine couplings were a median of 22% from 9 measured ones. That missed our marks, but beat predicting no change between like cases. This stack's HSE06 barrier for holes from In₀.₅Ga₀.₅As into amorphous Al₂O₃, as a mean over its interfaces, is 1.04 eV (39%) over one laboratory's measurement. This stack's HSE06 barrier for electrons from the valence edge of In₀.₅Ga₀.₅As into amorphous Al₂O₃, as a mean over its interfaces, is 1.63 eV (48%) under the median of 2 laboratories' measurements. A 4×4 k-mesh moved r²SCAN's formation energies of seven defects by up to 0.03 eV (about 1%) in a stack on Si that is 12 Å wide, and a Si vacancy's by 0.18 eV (about 5%) in one of 11 Å. The search for forms had one round unless the method says two, and it can miss a lower one, above all in a glass. After one round, a harder search put some charge over 0.1 eV lower in r²SCAN in 18 of 70 random defects, by 0.55 eV on average (19% of those formation energies) and up to 1.3. After two, a third round did so in 8 of 50 others, by 0.47 eV on average (23% of those formation energies) and up to 1.0. A state with fewer than two unpaired electrons had our DFT code's light search for lower electronic states, and its standard one lowered none of 180 such states. In 139 defects, VASP's r²SCAN levels on the same structures differed by 0.02 eV on average (0.8% of the first layer's HSE06 gap). In 73 cases drawn at random, a wider search from another seed found a passivated form over 0.1 eV lower in r²SCAN for 21, by up to 3.44 eV (74% of its binding energy). In 69 cases, VASP's r²SCAN binding energy on the same structures differed by 0.03 eV on average (0.5%).", "notes": ["The lone interstitial: In HSE06's charge −1 it brings the new bonds Ga104–O193, Al154–O198, Al160–F263 and Al201–F263.", "At a level outside the gap of In₀.₅Ga₀.₅As, one of the two charges would in time give its carrier to those bands. It stays at the defect here, since this thin cell's gap is wider or its own atoms hold it.", "Bare: In HSE06 these atoms have left their sites in the clean stack, by up to 1.8 Å: in charge +1 and 0, Al153 and Al189. The energies and levels of such a charge include that rearrangement.", "Bare: In HSE06's charge +1 and 0 the stack has rebonded well beyond the defect, and an atom over 5 Å away has moved by over 1 Å. Its energy and levels include that rearrangement.", "Bare: No vacancy was annealed. An ionic glass can close up around an ionised one, so charge +2 may reach lower forms, which would raise its levels. In two bulk cells of amorphous IGZO, anneals gained 0.5 to 0.9 eV, though much of that may have been the glass's own ageing.", "Bare: The defect may have further levels in its own layer's wider gap, since a charge whose orbital lies in the bands of In₀.₅Ga₀.₅As can't be kept on it here.", "With the passivant: The defect may have further levels in its own layer's wider gap, since a charge whose orbital lies in the bands of In₀.₅Ga₀.₅As can't be kept on it here.", "With the passivant: A level within about 1 eV of an edge of amorphous Al₂O₃ may be that of a carrier which the glass traps by itself, beside the defect.", "Bare: In HSE06's charge +1 and 0 the atoms that have moved or rebonded reach nearly or right across the cell, so that form may need its own periodic images."], "conventions": "Edges, levels and orbitals count from each functional's own valence edge of In₀.₅Ga₀.₅As, where that layer comes nearest to the bare defect, though a lone interstitial inside that layer counts from the edge at its own place. A built-in field makes that edge vary with depth, which moves any energy that changes the charge. A binding energy is what it takes to remove the passivant, and a reaction energy is negative where passivation gives energy off. An energy at an edge or at mid-gap has the Fermi level there in In₀.₅Ga₀.₅As, and each defect in its lowest held charge. Atoms keep their numbers in the clean stack, added ones follow those, and z runs across the layers. Each near atom is at its periodic image nearest the defect, so a bond may cross the cell's edge. An IAO charge is an atom's charge in our DFT code's intrinsic atomic orbitals.", "band_edges_eV": {"HSE06": {"In₀.₅Ga₀.₅As": {"valence": 0.0, "conduction": 0.52}, "amorphous Al₂O₃": {"valence": -4.09, "conduction": 1.35}}, "HISS": {"In₀.₅Ga₀.₅As": {"valence": 0.0, "conduction": 0.84}, "amorphous Al₂O₃": {"valence": -4.68, "conduction": 1.82}}, "TASK": {"In₀.₅Ga₀.₅As": {"valence": 0.0}, "amorphous Al₂O₃": {"valence": -3.76, "conduction": 2.36}}, "r²SCAN": {"In₀.₅Ga₀.₅As": {"valence": 0.0, "conduction": 0.19}, "amorphous Al₂O₃": {"conduction": 0.9}}, "G₀W₀ from HSE06, in the bulk crystal, on HSE06's scale, with no like correction to the defect's levels": {"known_error": "G₀W₀'s edges aren't shown to be better than the hybrids'. It has no vertex terms or vibrations, its gap of Si is 1.41 eV, or 26% over the 1.12 measured at room temperature, and a start from r²SCAN made seven crystals' gaps 6 to 15% narrower.", "In₀.₅Ga₀.₅As": {"valence": -0.53, "conduction": 0.14}}}, "binding_energy_eV": {"against interstitial F, as found at one place 5.6 Å into the amorphous Al₂O₃": {"at the valence edge, where HSE06 gives that the charge −1": {"HSE06": 0.06}}}, "effect on the gap of In₀.₅Ga₀.₅As": {"bare, it is neutral across the gap; with the passivant, it has the charge +1 across the gap, as a fixed charge or an ionised donor": ["HSE06", "TASK", "r²SCAN"], "bare, it has a deep level in the gap; with the passivant, it has the charge +1 across the gap, as a fixed charge or an ionised donor": ["HISS"]}, "lowest_held_charges_as_the_Fermi_level_rises_through_that_gap": {"bare": {"HSE06": ["0"], "HISS": ["+1", "0"], "TASK": ["0"], "r²SCAN": ["0"]}, "passivated": {"HSE06": ["+1"], "HISS": ["+1"], "TASK": ["+1"], "r²SCAN": ["+1"]}}, "charge_transition_levels_eV": {"passivated": {"+1/0, which are never the lowest together in HSE06": {"HSE06": 1.02, "HISS": 1.21, "TASK": 1.01, "r²SCAN": 0.74}, "+1/−1": {"HSE06": 1.0, "HISS": 1.17, "TASK": 1.1, "r²SCAN": 0.77}, "0/−1, which are never the lowest together in HSE06": {"HISS": 1.13, "TASK": 1.19, "r²SCAN": 0.8}}}, "agreement_of_the_functionals": {"spread_of_the_binding_energy_at_mid-gap": "0.23 eV, or 5% of HSE06's binding energy", "all_give_the_reaction_with_the_elements_one_sign": true}, "bare_at_mid-gap_in_HSE06": [{"charge": "0", "net_spin_moment_mu_B": 0, "atoms": [{"atom": "Al189", "bonds_angstrom": {"O193": 1.725, "O231": 1.733, "O180": 1.863, "As99": 2.437}, "bond_angles_degrees": [91.3, 106.7, 109.1, 111.4, 116.6, 118.3], "iao_charge": 1.12, "iao_charge_in_the_clean_stack": 1.32}, {"atom": "Al238", "bonds_angstrom": {"O187": 1.805, "O155": 1.81, "O232": 1.828, "Ga106": 2.578}, "bond_angles_degrees": [88.3, 98.0, 100.0, 100.4, 105.9, 154.3], "iao_charge": 1.0, "iao_charge_in_the_clean_stack": 1.34}, {"atom": "Ga106", "bonds_angstrom": {"As95": 2.515, "As105": 2.57, "Al238": 2.578, "As108": 2.614}, "bond_angles_degrees": [86.3, 105.9, 106.0, 110.1, 115.3, 129.7], "iao_charge": -0.06, "iao_charge_in_the_clean_stack": 0.38}, {"atom": "Al127", "bonds_angstrom": {"O248": 1.764, "O229": 1.806, "O150": 1.814, "O196": 1.82, "O200": 2.177}, "iao_charge": 1.33, "iao_charge_in_the_clean_stack": 1.31}, {"atom": "O239", "bonds_angstrom": {"Al201": 1.772, "Al225": 1.845, "Al173": 2.048}, "bond_angles_degrees": [89.2, 128.6, 135.7], "iao_charge": -0.89, "iao_charge_in_the_clean_stack": -0.89}, {"atom": "O150", "bonds_angstrom": {"Al143": 1.768, "Al127": 1.814, "Al123": 2.021}, "bond_angles_degrees": [92.4, 116.8, 140.5], "iao_charge": -0.91, "iao_charge_in_the_clean_stack": -0.89}, {"atom": "Al167", "bonds_angstrom": {"O151": 1.733, "O159": 1.757, "O130": 1.768, "O214": 1.782}, "bond_angles_degrees": [90.6, 97.8, 105.8, 108.9, 118.4, 137.1], "iao_charge": 1.38, "iao_charge_in_the_clean_stack": 1.34}, {"atom": "Al153", "bonds_angstrom": {"H110": 1.746, "O217": 1.774, "O109": 1.806, "O244": 1.842, "As99": 2.698}, "iao_charge": 1.15, "iao_charge_in_the_clean_stack": 1.14}], "distances_across_the_defect_angstrom": {"Al238–Ga106": 2.58, "Al189–Al238": 3.79, "Al189–Ga106": 4.1}, "new_bonds_angstrom": {"As99–Al189": 2.44, "Ga104–O193": 2.1, "Ga106–Al238": 2.58, "H110–Al153": 1.75, "Al123–O150": 2.02, "Al148–O231": 2.15, "Al153–O217": 1.77, "Al173–O239": 2.05, "O180–Al189": 1.86, "Al210–O262": 1.92}, "broken_bonds_angstrom": {"Al127–O239": 3.15, "O150–Al167": 2.87, "Al153–O231": 3.76, "Al168–O217": 3.59, "O187–Al189": 3.4, "Al238–O262": 3.36}, "largest_move_of_a_host_atom_angstrom": {"within 5 Å": 1.6, "beyond": 1.73}, "included_correction_for_periodic_images_eV": 0.0}], "passivated_in_HSE06": [{"charge": "+1", "net_spin_moment_mu_B": 0, "atoms": [{"atom": "F263", "bonds_angstrom": {"Al189": 1.787, "Al238": 1.834}, "bond_angles_degrees": [118.4], "iao_charge": -0.48}, {"atom": "O187", "bonds_angstrom": {"Al148": 1.763, "Al238": 1.81, "Al168": 1.86}, "bond_angles_degrees": [95.7, 97.2, 146.5], "iao_charge": -0.9, "iao_charge_in_the_clean_stack": -0.87}, {"atom": "Al189", "bonds_angstrom": {"O193": 1.673, "O231": 1.739, "F263": 1.787, "As99": 2.493}, "bond_angles_degrees": [88.6, 107.1, 108.7, 111.4, 116.7, 121.8], "iao_charge": 1.18, "iao_charge_in_the_clean_stack": 1.32}, {"atom": "Al234", "bonds_angstrom": {"O115": 1.766, "O113": 1.779, "O176": 1.813, "As97": 2.627}, "bond_angles_degrees": [86.1, 92.4, 106.1, 113.3, 120.7, 129.1], "iao_charge": 1.15, "iao_charge_in_the_clean_stack": 1.15}, {"atom": "O245", "bonds_angstrom": {"Al258": 1.718, "Al222": 1.747}, "bond_angles_degrees": [116.7], "iao_charge": -0.93, "iao_charge_in_the_clean_stack": -0.89}], "new_bonds_angstrom": {"As99–Al189": 2.49, "Al189–F263": 1.79, "Al238–F263": 1.83}, "broken_bonds_angstrom": {"O187–Al189": 2.96, "Al234–O245": 2.75}, "largest_move_of_a_host_atom_angstrom": {"within 5 Å": 1.07, "beyond": 0.35}, "included_correction_for_periodic_images_eV": 0.0, "near_atoms_angstrom": {"F263": [-0.01, 0.01, -0.01], "Al189": [0.93, 1.52, 0.17], "Al238": [-0.78, -0.72, 1.48], "O262": [-2.45, 0.04, 1.15], "O187": [-0.62, 0.71, 2.57], "O232": [0.75, -1.36, 2.31], "Ga106": [-2.15, 0.32, -1.75], "O193": [2.74, 0.67], "O231": [2.17, 1.22, 1.35], "As102": [2.19, -1.8, -1.3], "O155": [-1.76, -2.19, 1.44], "As95": [-0.48, -3.56], "Al168": [-2.38, 1.28, 2.39], "Al148": [0.61, 0.04, 3.64], "As99": [2.71, 2.17, -1.45], "Al172": [3.23, 0.18, 2.21], "As108": [-3.18, -1.93, -1.23], "Al258": [2.11, -2.48, 2.56], "O115": [-0.79, -4.46, 0.38], "O245": [2.06, -4.14, 2.08], "O113": [-0.15, 5.12, 0.03], "Al234": [0.43, -5.73, 0.55], "As97": [2.5, -5.83, -1.06], "O176": [0.27, 6.1, 2.24], "Al222": [2.94, -5.26, 3.08]}}, {"charge": "0", "net_spin_moment_mu_B": 1, "atoms": [{"atom": "F263", "bonds_angstrom": {"Al189": 1.775, "Al238": 1.814}, "bond_angles_degrees": [119.6], "iao_charge": -0.48}, {"atom": "O187", "bonds_angstrom": {"Al148": 1.758, "Al238": 1.817, "Al168": 1.86}, "bond_angles_degrees": [95.1, 97.5, 147.0], "iao_charge": -0.9, "iao_charge_in_the_clean_stack": -0.87}, {"atom": "Al189", "bonds_angstrom": {"O193": 1.673, "O231": 1.746, "F263": 1.775, "As99": 2.494}, "bond_angles_degrees": [88.1, 106.0, 110.1, 110.5, 116.5, 122.1], "iao_charge": 1.19, "iao_charge_in_the_clean_stack": 1.32}, {"atom": "Al234", "bonds_angstrom": {"O115": 1.762, "O113": 1.778, "O176": 1.819, "As97": 2.626}, "bond_angles_degrees": [85.8, 91.0, 105.7, 112.5, 121.5, 129.7], "iao_charge": 1.15, "iao_charge_in_the_clean_stack": 1.15}, {"atom": "O245", "bonds_angstrom": {"Al258": 1.721, "Al222": 1.749}, "bond_angles_degrees": [116.8], "iao_charge": -0.92, "iao_charge_in_the_clean_stack": -0.89}], "new_bonds_angstrom": {"As99–Al189": 2.49, "Al189–F263": 1.77, "Al238–F263": 1.81}, "broken_bonds_angstrom": {"O187–Al189": 2.97, "Al234–O245": 2.68}, "largest_move_of_a_host_atom_angstrom": {"within 5 Å": 1.1, "beyond": 0.35}, "hirshfeld_spins": {"Ga106": 0.24, "As105": 0.13, "As108": 0.08, "In94": 0.06}, "hyperfine_couplings_MHz": [{"atom": "Ga106", "isotope": "Ga-69", "isotropic": 1070.4, "principal_values": [1010.5, 1016.1, 1184.5]}, {"atom": "As108", "isotope": "As-75", "isotropic": 339.2, "principal_values": [316.6, 324.8, 376.3]}, {"atom": "Ga104", "isotope": "Ga-69", "isotropic": 329.0, "principal_values": [320.9, 324.3, 341.8]}, {"atom": "Ga107", "isotope": "Ga-69", "isotropic": 298.5, "principal_values": [290.3, 293.5, 311.6]}], "localised_orbitals": [{"eV": 0.61, "spin": "up", "filling": 1.0, "share_on_the_near_atoms": 0.4, "largest_shares": {"Ga106": 0.25, "As105": 0.12, "As108": 0.08, "In94": 0.05}}], "included_correction_for_periodic_images_eV": -0.02}, {"charge": "−1", "net_spin_moment_mu_B": 0, "atoms": [{"atom": "F263", "bonds_angstrom": {"Al189": 1.781, "Al238": 1.828}, "bond_angles_degrees": [93.3], "iao_charge": -0.5}, {"atom": "Al127", "bonds_angstrom": {"O248": 1.789, "O150": 1.81, "O229": 1.83, "O239": 1.859}, "bond_angles_degrees": [92.2, 98.4, 101.2, 104.1, 110.9, 144.6], "iao_charge": 1.33, "iao_charge_in_the_clean_stack": 1.31}, {"atom": "O196", "bonds_angstrom": {"Al216": 1.668, "Al149": 1.734}, "bond_angles_degrees": [124.6], "iao_charge": -0.93, "iao_charge_in_the_clean_stack": -0.91}, {"atom": "Al168", "bonds_angstrom": {"O262": 1.744, "O217": 1.831, "O199": 1.9, "As105": 2.379}, "bond_angles_degrees": [85.7, 97.9, 103.6, 117.1, 118.0, 122.1], "iao_charge": 1.12, "iao_charge_in_the_clean_stack": 1.34}, {"atom": "O187", "bonds_angstrom": {"Al148": 1.746, "Al189": 1.78, "Al238": 1.81}, "bond_angles_degrees": [94.0, 99.4, 123.9], "iao_charge": -0.92, "iao_charge_in_the_clean_stack": -0.87}, {"atom": "O227", "bonds_angstrom": {"Al212": 1.699, "Al123": 1.701}, "bond_angles_degrees": [114.1], "iao_charge": -0.95, "iao_charge_in_the_clean_stack": -0.89}], "new_bonds_angstrom": {"In94–Ga106": 2.8, "As105–Al168": 2.38, "H110–Al204": 1.87, "Al189–F263": 1.78, "Al238–F263": 1.83}, "broken_bonds_angstrom": {"Al127–O196": 2.6, "Al168–O187": 3.09, "Al168–O227": 3.44}, "largest_move_of_a_host_atom_angstrom": {"within 5 Å": 1.49, "beyond": 0.5}, "localised_orbitals": [{"eV": 0.49, "spin": "both", "filling": 1.0, "largest_shares": {"Ga106": 0.2, "As105": 0.1, "As108": 0.07, "In94": 0.07}}], "included_correction_for_periodic_images_eV": 0.03}], "higher_forms_with_the_passivant": {"charge +1": {"HSE06": [{"eV_higher": 0.09, "net_spin_moment_mu_B": 0, "new_bonds_angstrom": {"H110–Al204": 1.92, "Al189–F263": 1.78, "Al238–F263": 1.83}}], "r²SCAN": [{"net_spin_moment_mu_B": 0, "new_bonds_angstrom": {"H110–Al204": 1.92, "Al189–F263": 1.79, "Al238–F263": 1.83}}, {"eV_higher": 0.33, "net_spin_moment_mu_B": 0, "new_bonds_angstrom": {"As105–Al168": 2.47, "Al168–O193": 2.12, "Al189–F263": 1.79, "Al238–F263": 1.88}, "broken_bonds_angstrom": {"Al168–O187": 2.92, "Al168–O227": 3.32, "Al234–O245": 2.59}}, {"eV_higher": 1.1, "net_spin_moment_mu_B": 0, "new_bonds_angstrom": {"Ga106–F263": 2.18, "H110–Al204": 1.91, "O138–Al189": 1.9, "Al238–F263": 1.72}, "broken_bonds_angstrom": {"O138–Al147": 2.51}}]}, "charge 0": {"HSE06": [{"eV_higher": 0.12, "net_spin_moment_mu_B": 1, "new_bonds_angstrom": {"H110–Al204": 1.91, "Al189–F263": 1.77, "Al238–F263": 1.81}}], "r²SCAN": [{"eV_higher": 0.13, "net_spin_moment_mu_B": 1, "new_bonds_angstrom": {"H110–Al204": 1.91, "Al189–F263": 1.77, "Al238–F263": 1.81}}, {"eV_higher": 0.2, "net_spin_moment_mu_B": 1, "new_bonds_angstrom": {"As105–Al168": 2.41, "H110–Al204": 1.91, "Al189–F263": 1.79, "Al238–F263": 1.84}, "broken_bonds_angstrom": {"Al168–O187": 3.06, "Al168–O227": 3.37}}]}, "charge −1": {"HSE06": [{"eV_higher": 0.14, "net_spin_moment_mu_B": 0, "new_bonds_angstrom": {"In94–Ga106": 2.8, "As99–Al189": 2.49, "H110–Al204": 1.92, "Al189–F263": 1.77, "Al238–F263": 1.81}, "broken_bonds_angstrom": {"Al127–O196": 2.57, "O187–Al189": 2.98, "Al234–O245": 2.63}}], "r²SCAN": [{"eV_higher": 0.06, "net_spin_moment_mu_B": 0, "new_bonds_angstrom": {"In94–Ga106": 2.79, "As99–Al189": 2.49, "H110–Al204": 1.93, "Al189–F263": 1.77, "Al238–F263": 1.81}, "broken_bonds_angstrom": {"O187–Al189": 2.96, "Al234–O245": 2.55}}, {"eV_higher": 0.22, "net_spin_moment_mu_B": 0, "new_bonds_angstrom": {"In94–Ga106": 2.78, "H110–Al204": 1.89, "Al189–F263": 1.77, "Al238–F263": 1.81}}]}}, "run_times": ["r²SCAN relaxation in our DFT code (262 atoms): 150 s on 16 vCPUs (AMD EPYC).", "search of the defect's forms with the learned potential PET-MAD, 6 runs (261 to 263 atoms): 220 to 456 s each on 16 vCPUs (AMD EPYC, Intel Xeon).", "r²SCAN single point with a search for lower states in our DFT code (262 atoms): 126 s on 32 vCPUs (AMD EPYC).", "r²SCAN rough single points on the proposed forms in our DFT code, 16 runs (261 to 263 atoms): 54 to 553 s each on 16 vCPUs (AMD EPYC, AMD EPYC 9755, Intel Xeon, Intel Xeon 6975P-C).", "r²SCAN relaxation in our DFT code, 59 runs (261 to 263 atoms): 14 to 45 s each on one H100.", "relaxations with a learned potential, and not DFT, 14 runs (261 to 263 atoms): 5 to 18 s each on one shared H100.", "r²SCAN single point with a search for lower states in our DFT code, 11 runs (261 to 263 atoms): 15 to 24 s each on one H100.", "HSE06 relaxation in our DFT code (262 atoms): 30 s on one H200.", "HSE06 single point with a search for lower states in our DFT code (262 atoms): 59 s on one H200.", "HSE06 relaxation in our DFT code, 13 runs (261 to 263 atoms): 24 to 56 s each on one H100.", "HSE06 single point with a search for lower states in our DFT code, 6 runs (261 to 263 atoms): 55 to 65 s each on one H100.", "HISS single point with a search for lower states in our DFT code, 6 runs (261 to 262 atoms): 71 to 85 s each on one H100.", "TASK single point with a search for lower states in our DFT code, 5 runs (261 to 262 atoms): 16 to 26 s each on one H100.", "TASK single point with a search for lower states in our DFT code (262 atoms): 118 s on 32 vCPUs (AMD EPYC)."]}